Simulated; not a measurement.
{"material": "amorphous Ti₀.₆Ta₀.₄O₂.₂ on Si", "family": "amorphous insulators on silicon, germanium and other cubic channels", "design": {"channel": "Si", "host": "Ti", "guest": "Ta", "share": 0.4, "nitrogen": 0}, "what": "one periodic stack of amorphous Ti₀.₆Ta₀.₄O₂.₂ and Si(001), with two interfaces", "formula": "Ta14Ti21O93Si88", "method": "A stack is periodic, with two abrupt interfaces on Si(001), and has no native oxide, interlayer, hydrogen or fixed charge. The insulator has just enough extra anions to take the electrons of the faces' cut bonds. The insulator was melted and quenched between the faces by the learned potential PET-MAD, with every mass set to 25 u, under restraints that keep the channel whole, its back bonds free of anions, the anions apart and the film unpolarised. Then r²SCAN relaxed it for up to about eight steps at one k-point, with the channel's inner planes held, and lined up the two sides by the potentials at their atoms. The insulator's edges are medians over 6 cells of the glass alone, which PET-MAD quenched and r²SCAN relaxed. They are from PBE0 with 1/ε∞ of exact exchange, in one snapshot of PET-MAD's zero-point and 300 K vibrations. The channel's edges are HSE06's at r²SCAN's lattice, with the valence edge raised as spin–orbit coupling raises r²SCAN's. The code is our DFT code, but for the channel's lattice and spin–orbit shift and the glass's ε∞, which are VASP's.", "check_against_measurements": {"summary": "This method failed its check, against internal photoemission from one group on 12 channels and photoemission from seven groups on silicon. Between channels, a change in the insulator's conduction edge over the channel's valence edge was 0.68 eV off (root mean square), where 0.5 was allowed and predicting no change gives 0.70. A change of insulator was 0.69 eV off for electrons, against 0.64, and 0.87 for holes, against 0.92. Without silica, both were about twice as far off as predicting no change. Against internal photoemission, the conduction edges of insulators other than silica lay 0.5 eV too low on silicon, on average, and 0.5 eV too high on germanium. Barriers for holes were 0.7 eV too high on average, and Al₂O₃'s and HfO₂'s on silicon 0.9 to 2.3 eV too high. Nine of the alloy channels weren't compared, SiGe among them. The channel's gap, which the barrier for electrons subtracts, is unchecked, as are the density, the permittivity and the bonds.", "properties": {}}, "caveats": ["The potential feels no long-range field, and it sets where the ions near the interface end up, and so the interface's dipole. Melting eight pairs again in r²SCAN moved their mean barriers by up to 0.7 eV, and the standard errors leave that out.", "A stack has a gap if r²SCAN gives it over 0.3 eV at its one k-point. The others are averaged in, and the mean is unsound if they are the majority.", "By our own rule, a cell is partly crystallised if its cations' strongest Bragg peak is over half a perfect crystal's. Glassy ones have 0.15 to 0.4 of it, and some lie between.", "The hybrid's gaps of these glasses can miss those of real films by about 2 eV either way. Silica's is 9.9 eV against a measured 8.9 (Afanas'ev and Stesmans, 2000)."], "against_photoemission": "This very pair wasn't compared. In the check's TiO₂ on Si, the barrier for holes is 1.13 eV above one group's measured value. This design may miss by another amount.", "this_stack": {"electron_barrier_ev": null, "hole_barrier_ev": null, "r2scan_gap_at_one_k_point_ev": 0.03}, "mean_of_all_stacks": {"electron_barrier_ev": null, "hole_barrier_ev": null, "percent_with_a_gap": 40.0}, "partly_crystallised": false, "strongest_bragg_peak_of_the_cations": 0.323, "mean_atom_of_the_channel_faces": {"bonds_to_insulator_anions": 2.125, "bonds_to_insulator_cations": 0.0, "bonds_along_the_face": 0.0, "share_with_under_four_bonds": 0.0}, "largest_force_left_ev_angstrom": 0.12, "quench_ps": 13.8, "structure_from_learned_potential": {"lattice_angstrom": [[10.88, 0.0, 0.0], [0.0, 10.88, 0.0], [0.0, 0.0, 32.092]], "sites_fractional": [["Si", 0.9659, 0.9754, 0.4232], ["Si", 0.2782, 0.2785, 0.4248], ["Si", 0.011, 0.5168, 0.4273], ["Si", 0.1914, 0.7445, 0.4366], ["Si", 0.517, 0.0108, 0.4242], ["Si", 0.7162, 0.2192, 0.4299], ["Si", 0.4789, 0.4866, 0.4265], ["Si", 0.755, 0.7812, 0.4263], ["Si", 0.1232, 0.3773, 0.3846], ["Si", 0.3745, 0.1248, 0.3842], ["Si", 0.1133, 0.8708, 0.3828], ["Si", 0.3825, 0.6266, 0.3828], ["Si", 0.6229, 0.3721, 0.3872], ["Si", 0.8663, 0.1282, 0.3849], ["Si", 0.6273, 0.8827, 0.3788], ["Si", 0.8646, 0.6258, 0.3867], ["Si", 0.9991, 0.2498, 0.3417], ["Si", 0.2476, 0.9981, 0.3416], ["Si", 0.9923, 0.744, 0.3401], ["Si", 0.2465, 0.5033, 0.3406], ["Si", 0.4999, 0.2499, 0.3408], ["Si", 0.7534, 0.0048, 0.338], ["Si", 0.5022, 0.7521, 0.3389], ["Si", 0.7468, 0.4972, 0.3423], ["Si", 0.125, 0.125, 0.2966], ["Si", 0.375, 0.375, 0.2966], ["Si", 0.125, 0.625, 0.2966], ["Si", 0.375, 0.875, 0.2966], ["Si", 0.625, 0.125, 0.2966], ["Si", 0.875, 0.375, 0.2966], ["Si", 0.625, 0.625, 0.2966], ["Si", 0.875, 0.875, 0.2966], ["Si", 0.0, 0.0, 0.2543], ["Si", 0.25, 0.25, 0.2543], ["Si", 0.0, 0.5, 0.2543], ["Si", 0.25, 0.75, 0.2543], ["Si", 0.5, 0.0, 0.2543], ["Si", 0.75, 0.25, 0.2543], ["Si", 0.5, 0.5, 0.2543], ["Si", 0.75, 0.75, 0.2543], ["Si", 0.125, 0.375, 0.2119], ["Si", 0.375, 0.125, 0.2119], ["Si", 0.125, 0.875, 0.2119], ["Si", 0.375, 0.625, 0.2119], ["Si", 0.625, 0.375, 0.2119], ["Si", 0.875, 0.125, 0.2119], ["Si", 0.625, 0.875, 0.2119], ["Si", 0.875, 0.625, 0.2119], ["Si", 0.0, 0.25, 0.1695], ["Si", 0.25, 0.0, 0.1695], ["Si", 0.0, 0.75, 0.1695], ["Si", 0.25, 0.5, 0.1695], ["Si", 0.5, 0.25, 0.1695], ["Si", 0.75, 0.0, 0.1695], ["Si", 0.5, 0.75, 0.1695], ["Si", 0.75, 0.5, 0.1695], ["Si", 0.125, 0.125, 0.1271], ["Si", 0.375, 0.375, 0.1271], ["Si", 0.125, 0.625, 0.1271], ["Si", 0.375, 0.875, 0.1271], ["Si", 0.625, 0.125, 0.1271], ["Si", 0.875, 0.375, 0.1271], ["Si", 0.625, 0.625, 0.1271], ["Si", 0.875, 0.875, 0.1271], ["Si", 0.9994, 0.9999, 0.0861], ["Si", 0.2525, 0.2501, 0.0861], ["Si", 0.9993, 0.5047, 0.0856], ["Si", 0.251, 0.7543, 0.0822], ["Si", 0.4977, 0.9981, 0.0819], ["Si", 0.7461, 0.2482, 0.0855], ["Si", 0.5026, 0.4974, 0.0837], ["Si", 0.7542, 0.743, 0.0844], ["Si", 0.1271, 0.38, 0.0467], ["Si", 0.3687, 0.1297, 0.04], ["Si", 0.1234, 0.8873, 0.0406], ["Si", 0.3795, 0.6255, 0.0409], ["Si", 0.6311, 0.3708, 0.0404], ["Si", 0.8664, 0.1178, 0.0455], ["Si", 0.625, 0.8617, 0.0424], ["Si", 0.8767, 0.6162, 0.0391], ["Si", 0.9882, 0.2587, 0.0111], ["Si", 0.2002, 0.0566, 0.9988], ["Si", 0.9798, 0.774, 0.002], ["Si", 0.2634, 0.4842, 0.0018], ["Si", 0.4761, 0.2774, 0.0], ["Si", 0.7658, 0.9709, 0.0023], ["Si", 0.5462, 0.6998, 0.9996], ["Si", 0.7671, 0.4735, 0.9942], ["Ta", 0.0738, 0.8908, 0.87], ["Ta", 0.8909, 0.5787, 0.7738], ["O", 0.1816, 0.5499, 0.8622], ["O", 0.6561, 0.7764, 0.6962], ["O", 0.1798, 0.7782, 0.8947], ["O", 0.1803, 0.8608, 0.7123], ["O", 0.9622, 0.5586, 0.9067], ["O", 0.8081, 0.313, 0.6512], ["O", 0.2551, 0.0282, 0.952], ["O", 0.2676, 0.4425, 0.6425], ["Ti", 0.2131, 0.123, 0.9073], ["Ti", 0.6925, 0.0061, 0.9043], ["O", 0.7747, 0.9432, 0.8261], ["Ti", 0.9336, 0.1887, 0.8607], ["O", 0.619, 0.1506, 0.803], ["O", 0.2979, 0.0397, 0.6737], ["Ti", 0.1907, 0.0911, 0.8052], ["O", 0.9214, 0.3371, 0.8818], ["O", 0.014, 0.2355, 0.5162], ["O", 0.3508, 0.4494, 0.7981], ["O", 0.1676, 0.0721, 0.7473], ["Ta", 0.7767, 0.0495, 0.7789], ["O", 0.4539, 0.7586, 0.7471], ["O", 0.0182, 0.925, 0.5558], ["O", 0.1212, 0.9321, 0.8172], ["O", 0.9559, 0.4606, 0.4711], ["O", 0.2823, 0.7141, 0.8029], ["Ti", 0.8909, 0.3441, 0.5048], ["O", 0.6892, 0.6218, 0.8841], ["O", 0.2409, 0.3373, 0.5491], ["O", 0.3378, 0.7167, 0.4261], ["Ti", 0.4961, 0.7136, 0.6963], ["O", 0.9144, 0.972, 0.7519], ["O", 0.3081, 0.9096, 0.6017], ["O", 0.44, 0.7203, 0.8641], ["O", 0.8492, 0.5928, 0.8334], ["O", 0.2929, 0.0697, 0.8616], ["Ta", 0.4271, 0.4275, 0.7419], ["O", 0.2609, 0.2779, 0.9166], ["O", 0.5688, 0.3779, 0.7699], ["O", 0.892, 0.3587, 0.9924], ["Ti", 0.5933, 0.9681, 0.6955], ["O", 0.6146, 0.1137, 0.4434], ["O", 0.7595, 0.9885, 0.6793], ["O", 0.0338, 0.0193, 0.4671], ["O", 0.2387, 0.0251, 0.524], ["Ti", 0.4986, 0.7504, 0.4744], ["O", 0.8852, 0.0968, 0.6175], ["O", 0.8752, 0.8747, 0.9877], ["Ti", 0.8891, 0.4095, 0.6128], ["O", 0.0526, 0.5328, 0.6944], ["O", 0.4743, 0.0437, 0.7313], ["O", 0.7727, 0.2697, 0.4742], ["Ti", 0.2361, 0.8576, 0.6602], ["O", 0.206, 0.5303, 0.9563], ["O", 0.4434, 0.7849, 0.5277], ["O", 0.2278, 0.225, 0.4694], ["O", 0.7082, 0.384, 0.8473], ["O", 0.842, 0.7541, 0.7818], ["Ta", 0.1158, 0.6212, 0.9168], ["Ta", 0.2125, 0.3078, 0.6047], ["O", 0.501, 0.5788, 0.4664], ["O", 0.1176, 0.6159, 0.4411], ["Ta", 0.2164, 0.5697, 0.6769], ["O", 0.1332, 0.1546, 0.5873], ["O", 0.9343, 0.8007, 0.8685], ["O", 0.8188, 0.4251, 0.7713], ["Ti", 0.3731, 0.9255, 0.5482], ["O", 0.5121, 0.2484, 0.9511], ["O", 0.0538, 0.0486, 0.8956], ["Ti", 0.0465, 0.9712, 0.7097], ["O", 0.3438, 0.1596, 0.7896], ["O", 0.5031, 0.5428, 0.7056], ["O", 0.564, 0.1033, 0.6566], ["O", 0.8459, 0.1938, 0.8109], ["O", 0.8461, 0.6343, 0.7182], ["O", 0.0498, 0.3662, 0.6179], ["O", 0.8808, 0.5736, 0.6296], ["Ti", 0.5288, 0.6518, 0.9048], ["Ta", 0.2198, 0.5592, 0.8057], ["O", 0.3691, 0.3829, 0.9888], ["O", 0.3362, 0.7024, 0.6686], ["Ti", 0.8019, 0.8187, 0.7258], ["Ta", 0.8284, 0.1524, 0.6757], ["Ti", 0.7083, 0.3179, 0.7964], ["O", 0.7561, 0.4566, 0.9415], ["O", 0.1209, 0.7045, 0.6491], ["Ta", 0.4254, 0.051, 0.628], ["O", 0.7611, 0.1761, 0.7322], ["O", 0.8204, 0.1041, 0.8912], ["Ta", 0.4524, 0.7823, 0.8075], ["O", 0.379, 0.381, 0.4406], ["O", 0.3522, 0.2097, 0.6196], ["O", 0.4637, 0.9206, 0.461], ["O", 0.1831, 0.8011, 0.484], ["O", 0.6736, 0.9333, 0.7507], ["O", 0.6949, 0.0202, 0.9612], ["O", 0.059, 0.5538, 0.7818], ["Ti", 0.4208, 0.3381, 0.9133], ["O", 0.4984, 0.7377, 0.9529], ["O", 0.8669, 0.8733, 0.4419], ["O", 0.447, 0.9459, 0.8147], ["Ti", 0.3346, 0.1197, 0.7259], ["Ti", 0.1041, 0.93, 0.5073], ["O", 0.9878, 0.1304, 0.6932], ["Ta", 0.8096, 0.479, 0.8869], ["Ti", 0.173, 0.1999, 0.5203], ["O", 0.548, 0.055, 0.8823], ["Ti", 0.0227, 0.0291, 0.6013], ["O", 0.6193, 0.7348, 0.8113], ["O", 0.4607, 0.501, 0.9124], ["O", 0.0865, 0.9517, 0.6481], ["O", 0.0496, 0.7215, 0.9608], ["O", 0.6493, 0.5943, 0.9928], ["O", 0.0911, 0.1926, 0.8315], ["Ta", 0.4723, 0.1222, 0.8341], ["O", 0.6657, 0.7595, 0.4673], ["O", 0.482, 0.0297, 0.5704], ["O", 0.4569, 0.2745, 0.8624], ["O", 0.8479, 0.3925, 0.5579], ["Ta", 0.7645, 0.7643, 0.8431], ["O", 0.2712, 0.5364, 0.7325], ["O", 0.9406, 0.8238, 0.6922], ["O", 0.3687, 0.2875, 0.7157], ["Ti", 0.9599, 0.6545, 0.6701], ["O", 0.0912, 0.1612, 0.9871], ["O", 0.6958, 0.8419, 0.8925], ["O", 0.4755, 0.8858, 0.6633]]}, "structure_after_r2scan": {"lattice_angstrom": [[10.88, 0.0, 0.0], [0.0, 10.88, 0.0], [0.0, 0.0, 32.092]], "sites_fractional": [["Si", 0.9703, 0.9736, 0.4221], ["Si", 0.2782, 0.2758, 0.4228], ["Si", 0.0145, 0.5149, 0.4252], ["Si", 0.1944, 0.7449, 0.4339], ["Si", 0.5213, 0.0086, 0.4207], ["Si", 0.7209, 0.2173, 0.4276], ["Si", 0.4797, 0.4838, 0.424], ["Si", 0.757, 0.7793, 0.4227], ["Si", 0.1252, 0.376, 0.3829], ["Si", 0.3757, 0.1234, 0.3829], ["Si", 0.1156, 0.8716, 0.3811], ["Si", 0.3857, 0.6239, 0.3805], ["Si", 0.6257, 0.3702, 0.3857], ["Si", 0.8713, 0.1268, 0.3839], ["Si", 0.63, 0.8814, 0.3759], ["Si", 0.8666, 0.6231, 0.3855], ["Si", 0.0, 0.2499, 0.3406], ["Si", 0.2485, 0.9985, 0.3406], ["Si", 0.993, 0.7438, 0.3394], ["Si", 0.2479, 0.5035, 0.3397], ["Si", 0.5003, 0.2496, 0.34], ["Si", 0.7562, 0.0059, 0.3369], ["Si", 0.5022, 0.7519, 0.3376], ["Si", 0.7475, 0.4967, 0.3412], ["Si", 0.125, 0.125, 0.2966], ["Si", 0.375, 0.375, 0.2966], ["Si", 0.125, 0.625, 0.2966], ["Si", 0.375, 0.875, 0.2966], ["Si", 0.625, 0.125, 0.2966], ["Si", 0.875, 0.375, 0.2966], ["Si", 0.625, 0.625, 0.2966], ["Si", 0.875, 0.875, 0.2966], ["Si", 0.0, 0.0, 0.2543], ["Si", 0.25, 0.25, 0.2543], ["Si", 0.0, 0.5, 0.2543], ["Si", 0.25, 0.75, 0.2543], ["Si", 0.5, 0.0, 0.2543], ["Si", 0.75, 0.25, 0.2543], ["Si", 0.5, 0.5, 0.2543], ["Si", 0.75, 0.75, 0.2543], ["Si", 0.125, 0.375, 0.2119], ["Si", 0.375, 0.125, 0.2119], ["Si", 0.125, 0.875, 0.2119], ["Si", 0.375, 0.625, 0.2119], ["Si", 0.625, 0.375, 0.2119], ["Si", 0.875, 0.125, 0.2119], ["Si", 0.625, 0.875, 0.2119], ["Si", 0.875, 0.625, 0.2119], ["Si", 0.0, 0.25, 0.1695], ["Si", 0.25, 0.0, 0.1695], ["Si", 0.0, 0.75, 0.1695], ["Si", 0.25, 0.5, 0.1695], ["Si", 0.5, 0.25, 0.1695], ["Si", 0.75, 0.0, 0.1695], ["Si", 0.5, 0.75, 0.1695], ["Si", 0.75, 0.5, 0.1695], ["Si", 0.125, 0.125, 0.1271], ["Si", 0.375, 0.375, 0.1271], ["Si", 0.125, 0.625, 0.1271], ["Si", 0.375, 0.875, 0.1271], ["Si", 0.625, 0.125, 0.1271], ["Si", 0.875, 0.375, 0.1271], ["Si", 0.625, 0.625, 0.1271], ["Si", 0.875, 0.875, 0.1271], ["Si", 0.0005, 0.9995, 0.0862], ["Si", 0.2527, 0.2504, 0.0859], ["Si", 0.0005, 0.5041, 0.0848], ["Si", 0.2522, 0.7538, 0.082], ["Si", 0.4981, 0.997, 0.0819], ["Si", 0.7472, 0.2477, 0.0851], ["Si", 0.5035, 0.4969, 0.0836], ["Si", 0.7541, 0.7429, 0.084], ["Si", 0.1296, 0.3796, 0.0456], ["Si", 0.3687, 0.1287, 0.0396], ["Si", 0.1242, 0.8868, 0.0401], ["Si", 0.3822, 0.6259, 0.0402], ["Si", 0.6321, 0.3708, 0.0396], ["Si", 0.8708, 0.1193, 0.0452], ["Si", 0.6263, 0.8632, 0.0414], ["Si", 0.8775, 0.6171, 0.0381], ["Si", 0.9919, 0.2585, 0.0094], ["Si", 0.2009, 0.0558, 0.9985], ["Si", 0.9794, 0.7764, 0.0014], ["Si", 0.2691, 0.4825, 0.0016], ["Si", 0.4775, 0.275, 0.9998], ["Si", 0.7704, 0.973, 0.003], ["Si", 0.5483, 0.7012, 0.9989], ["Si", 0.7689, 0.4732, 0.9934], ["Ta", 0.0872, 0.8935, 0.8694], ["Ta", 0.8925, 0.5753, 0.7736], ["O", 0.1807, 0.5488, 0.8633], ["O", 0.6575, 0.7651, 0.696], ["O", 0.1893, 0.7779, 0.8948], ["O", 0.196, 0.8548, 0.7122], ["O", 0.9654, 0.5593, 0.9076], ["O", 0.8121, 0.2922, 0.6444], ["O", 0.2569, 0.0239, 0.9516], ["O", 0.2712, 0.4369, 0.6391], ["Ti", 0.2134, 0.1248, 0.909], ["Ti", 0.6976, 0.0145, 0.9062], ["O", 0.7871, 0.9416, 0.8224], ["Ti", 0.9362, 0.1925, 0.857], ["O", 0.6193, 0.148, 0.8032], ["O", 0.3086, 0.0411, 0.6724], ["Ti", 0.1949, 0.0878, 0.803], ["O", 0.9277, 0.3438, 0.8752], ["O", 0.016, 0.2308, 0.5144], ["O", 0.3461, 0.4411, 0.799], ["O", 0.1753, 0.069, 0.7451], ["Ta", 0.7829, 0.049, 0.7752], ["O", 0.4605, 0.7483, 0.7498], ["O", 0.035, 0.9101, 0.556], ["O", 0.1357, 0.927, 0.8161], ["O", 0.9617, 0.4566, 0.4687], ["O", 0.2871, 0.7072, 0.8041], ["Ti", 0.8971, 0.34, 0.5037], ["O", 0.698, 0.6303, 0.8863], ["O", 0.2477, 0.3283, 0.5482], ["O", 0.3394, 0.7138, 0.4222], ["Ti", 0.5009, 0.7014, 0.6988], ["O", 0.9227, 0.9716, 0.75], ["O", 0.3232, 0.9099, 0.6008], ["O", 0.45, 0.7123, 0.8654], ["O", 0.8512, 0.5945, 0.8338], ["O", 0.2909, 0.0738, 0.8622], ["Ta", 0.4261, 0.4215, 0.7433], ["O", 0.2609, 0.2812, 0.9153], ["O", 0.5663, 0.3719, 0.7722], ["O", 0.8953, 0.3586, 0.9903], ["Ti", 0.6023, 0.9558, 0.6955], ["O", 0.6184, 0.1115, 0.4398], ["O", 0.7705, 0.9581, 0.6773], ["O", 0.0359, 0.0139, 0.4662], ["O", 0.2584, 0.0206, 0.522], ["Ti", 0.5025, 0.7475, 0.4727], ["O", 0.8845, 0.0669, 0.6125], ["O", 0.8757, 0.8763, 0.9855], ["Ti", 0.8947, 0.4009, 0.6107], ["O", 0.0597, 0.5185, 0.6925], ["O", 0.4838, 0.0418, 0.7289], ["O", 0.778, 0.2684, 0.4713], ["Ti", 0.261, 0.8554, 0.6619], ["O", 0.211, 0.5332, 0.9564], ["O", 0.4526, 0.7817, 0.5255], ["O", 0.2268, 0.2182, 0.4661], ["O", 0.7024, 0.3893, 0.8503], ["O", 0.8465, 0.7494, 0.7805], ["Ta", 0.1198, 0.6241, 0.9177], ["Ta", 0.2192, 0.2965, 0.6032], ["O", 0.504, 0.5757, 0.4634], ["O", 0.1204, 0.6162, 0.4372], ["Ta", 0.2221, 0.5603, 0.6755], ["O", 0.1397, 0.1429, 0.5863], ["O", 0.9504, 0.8012, 0.8645], ["O", 0.8107, 0.426, 0.7729], ["Ti", 0.3864, 0.9238, 0.5476], ["O", 0.5138, 0.2409, 0.951], ["O", 0.0561, 0.0545, 0.8928], ["Ti", 0.0554, 0.9605, 0.7082], ["O", 0.3493, 0.1555, 0.7889], ["O", 0.5091, 0.5312, 0.707], ["O", 0.5884, 0.0879, 0.653], ["O", 0.8442, 0.1976, 0.8069], ["O", 0.8539, 0.6262, 0.7175], ["O", 0.0539, 0.3555, 0.6137], ["O", 0.8885, 0.563, 0.6287], ["Ti", 0.536, 0.6467, 0.9076], ["Ta", 0.2198, 0.5543, 0.807], ["O", 0.373, 0.3816, 0.9857], ["O", 0.3472, 0.6924, 0.6682], ["Ti", 0.8093, 0.8148, 0.7237], ["Ta", 0.8269, 0.13, 0.6685], ["Ti", 0.7038, 0.3195, 0.8006], ["O", 0.7583, 0.4531, 0.9406], ["O", 0.1297, 0.6922, 0.6486], ["Ta", 0.4396, 0.0486, 0.6267], ["O", 0.758, 0.1539, 0.7252], ["O", 0.8186, 0.113, 0.8874], ["Ta", 0.4562, 0.7786, 0.8096], ["O", 0.3787, 0.3792, 0.4375], ["O", 0.3665, 0.2041, 0.6174], ["O", 0.4697, 0.9133, 0.456], ["O", 0.1917, 0.8027, 0.4805], ["O", 0.6788, 0.9262, 0.7499], ["O", 0.7014, 0.0308, 0.9625], ["O", 0.0614, 0.5502, 0.781], ["Ti", 0.4231, 0.335, 0.9146], ["O", 0.499, 0.7433, 0.9524], ["O", 0.868, 0.8718, 0.4375], ["O", 0.4422, 0.9427, 0.8147], ["Ti", 0.3427, 0.116, 0.7254], ["Ti", 0.1147, 0.9309, 0.5073], ["O", 0.986, 0.1138, 0.6864], ["Ta", 0.8139, 0.4844, 0.8871], ["Ti", 0.1783, 0.1908, 0.5186], ["O", 0.5493, 0.0463, 0.8822], ["Ti", 0.034, 0.0141, 0.6011], ["O", 0.6264, 0.7417, 0.8131], ["O", 0.4683, 0.4958, 0.9126], ["O", 0.1057, 0.9407, 0.6471], ["O", 0.0496, 0.7284, 0.9593], ["O", 0.6495, 0.596, 0.9877], ["O", 0.0862, 0.1898, 0.8241], ["Ta", 0.4746, 0.1185, 0.8352], ["O", 0.6694, 0.7544, 0.4634], ["O", 0.4962, 0.028, 0.5693], ["O", 0.4594, 0.2705, 0.8631], ["O", 0.8522, 0.3933, 0.5558], ["Ta", 0.7748, 0.7705, 0.8428], ["O", 0.2758, 0.5314, 0.732], ["O", 0.9583, 0.8134, 0.6926], ["O", 0.3731, 0.2838, 0.7145], ["Ti", 0.9685, 0.644, 0.6696], ["O", 0.0934, 0.1607, 0.984], ["O", 0.7205, 0.8551, 0.8924], ["O", 0.4731, 0.8818, 0.6647]]}, "definitions": "The barrier for holes is the channel's valence edge less the insulator's, and that for electrons is the insulator's conduction edge less the channel's. By our own rule, the glass's valence edge passes over one filled level for every 20 anions, which in oxides usually puts it 0.2 to 0.7 eV under the highest, and with nitrogen can put it further. Its conduction edge passes over up to as many empty levels that are spread over fewer than ten atoms.", "notes_on_the_results": {"why_null": "Most of this design's stacks have no gap, so charge can cross their interfaces and pin the line-up. The mean barriers are left null, as are those of each stack with no gap."}, "run_times": ["r²SCAN and HSE06 on the channel's crystal in our DFT code (8 atoms): 26 s on 16 vCPUs (Intel Xeon).", "melt, quench and vibrations of the glass with PET-MAD, 6 runs (96 atoms): 2,387 to 5,076 s each on 4 vCPUs (AMD EPYC).", "r²SCAN relaxation of the glass in our DFT code, 6 runs (96 atoms): 138 to 1,057 s each on 16 vCPUs (AMD EPYC, Intel Xeon).", "levels of the glass in our DFT code, once with HSE06 and twice with dielectric-dependent PBE0, 6 runs (96 atoms): 223 to 655 s each on 16 vCPUs (AMD EPYC, Intel Xeon).", "melt and quench of the insulator on the channel with PET-MAD, 10 runs (216 atoms): 521 to 1,185 s each on 16 vCPUs (AMD EPYC, Intel Xeon).", "r²SCAN relaxation of the stack in our DFT code, 10 runs (216 atoms): 152 to 399 s each on 16 vCPUs (AMD EPYC, Intel Xeon)."]}